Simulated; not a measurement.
{"subject": "Diffusion of one Ru adatom on one layer of pseudomorphic Cu on Ru(0001)", "series": ["Adatoms on one layer of pseudomorphic Cu on Ru(0001), in which the adatom changes", "Ru adatoms on Ru(0001), with a pseudomorphic cap beneath them, in which the cap changes"], "substrate": "The cell has Cu₁₆Ru₄₈ and one adatom, in 10.79 × 10.79 Å at 60°, and is 21.9 Å high. It was cut from the hcp crystal (a = 2.697 Å in r²SCAN+rVV10, and r²SCAN+rVV10's c/a of 1.577), with close-packed rows along x, and its lowest 32 atoms are held. The added element's arrangement is a chosen model, begun on the sites that continue the metal's own stacking, and wasn't compared with others, such as mixed, clustered or misfitted ones. The clean slab was relaxed in each semilocal method, also from one random shake, which found nothing lower by over 0.02 eV. No other reconstruction was tried, whatever the real face does.", "method": {"r²SCAN+rVV10": "Plane-wave PAW in the DFT code, with a cutoff of 450 eV (the middle of a smooth one), 3 × 3 k-points centred on Γ, Gaussian smearing of 0.15 eV extrapolated to zero, and a dipole correction. Spin is collinear, with a free moment. Each site and saddle is converged to 0.03 eV/Å on DFT's own forces, and each saddle's DFT curvature along its path is negative or nearly zero, unless a doubt says otherwise. Forces had an SCF tolerance of 1e-6 eV an atom, which is looser than the default. Each energy had the default, and the program's search for lower electronic states.", "PBEsol": "Converged in the same way at its own lattice constant (-0.2%), with a cutoff of 420 eV. Its points began at r²SCAN+rVV10's, and it had no search of its own for other sites or paths.", "RPBE": "Converged in the same way at its own lattice constant (+1.4%), with a cutoff of 420 eV. r²SCAN+rVV10's points didn't give its barriers, so it had a search of its own, from those paths.", "search": "The learned potential PET-MAD-S v1.6.0 and then PET-OMAD-S v1.0.0, corrected to this case's 24 r²SCAN+rVV10 points, proposed the structures. From 6 unlike places it found 2 sites and traced 2 paths between sites, and 1 exchange with one surface atom, of which DFT followed the lowest if it came within about 0.6 eV of the hops. Every energy here is DFT's, but which sites a saddle joins, and the stability of each point in other directions, rest on that corrected potential.", "left_out": "The energies have no zero-point or thermal part, and no spin–orbit coupling. The cell is neutral, and the surface has no defects but those named."}, "known_errors": ["No measurement on a strained, capped, alloyed or partly covered metal was compared. Against 87 measured barriers on flat faces, mostly of metals, r²SCAN+rVV10's median error is 26% (0.08 eV), more often too high than too low, which misses our mark of 20%. Between cases that share an adatom or a substrate and differ by over 0.1 eV, it has the right order in 169 of 186 pairs, with a mean error of 47% of the mean difference. The measurements have errors too, and those of different laboratories sometimes differ severalfold. On the 67 that all three have, the median errors are 25% in r²SCAN+rVV10, 26% in PBEsol and 19% in RPBE.", "Against 26 measured adsorption energies of metal atoms, nearly all on metals, r²SCAN+rVV10's median error is 26% (0.53 eV; always guessing the measured median gives 15%), and it binds too strongly in 21. That misses our mark of 10%.", "A harder search from other starts, begun on another potential, was made for 24 random cases of this sort. It changed none of 31 barriers by over 0.03 eV, and 2 more had a value in only one of the searches. Rearranged structures are only met by chance, and it met one over 0.1 eV below the usual search's lowest in 1 of those cases. In one its lowest site was 1.6 eV (20%) higher.", "In 15 random cases on flat metals, two more layers with a finer k-mesh and more vacuum changed barriers by a mean of 0.01 eV (2% of their mean size) and at most 0.03 eV, and adsorption energies by a mean of 0.04 eV (1% or less of their mean size) and at most 0.14 eV. In 1 case the larger cell gave no barrier. In one more the two cells' lowest sites were unlike structures, 2.8 eV apart.", "In 11 random cases on flat metals, a wider cell changed barriers by a mean of 0.01 eV (3% of their mean size) and at most 0.07 eV, and adsorption energies by a mean of 0.04 eV (1% of their mean size) and at most 0.11 eV. In one more the two cells' lowest sites were unlike structures, 1.1 eV apart."], "meanings": "An adsorption energy is from the clean slab and the free atom, and is negative where the atom binds. A barrier for hopping is the highest saddle on the lowest route that was found from the adatom's lowest site to a copy of it, less that site's energy. A structure counts as rearranged, and not as a site, if an atom of the slab has left its place, or if the adatom lies over 2 Å below where it would touch the slab from above (by covalent radii). In an exchange the adatom takes a surface atom's place, and that atom becomes the adatom. Its barrier also counts from the lowest site.", "doubts": ["Some of these results are doubtful; see the notes after them."], "energies_eV": {"barrier for hopping, in the easiest direction": {"r²SCAN+rVV10": 0.496, "PBEsol": 0.922, "RPBE": 0.436}, "barrier for exchange with a surface atom": {"r²SCAN+rVV10": 0.235, "PBEsol": 0.21, "RPBE": 0.078}, "adsorption energy": {"r²SCAN+rVV10": -4.146, "PBEsol": -5.091, "RPBE": -3.255}, "energy after an exchange, from the adatom's lowest site": {"r²SCAN+rVV10": -1.152}, "adsorption energy in the rearranged structure": {"r²SCAN+rVV10": -5.298}}, "agreement_between_methods": ["The barrier for hopping spans 0.486 eV among these 3 methods, or 79% of their mean size.", "The adsorption energy spans 1.836 eV among these 3 methods, or 44% of their mean size.", "Of the easiest hop and exchange, exchange is lower in r²SCAN+rVV10, PBEsol and RPBE.", "They agree on the sign of each energy that more than one of them gives."], "routes_in_r²SCAN+rVV10": {"barrier for hopping, in the easiest direction": "Routes of this height span the whole plane. On the corrected potential one of them has 2 moves, of 2.2 and 2.2 Å, and advances by (-1.4, -2.3) Å.", "barrier for exchange with a surface atom": "On the corrected potential the Cu atom that is pushed out ends 2.7 Å from where the adatom was."}, "sites_and_saddles_in_r²SCAN+rVV10": {"lowest site": {"nearest_neighbours_A": "1 Ru at 2.28, 3 Cu at 2.29", "height_over_the_clean_slab's_outermost_atom_A": 0.15, "most_displaced_atom_of_the_slab": "Cu, by 0.76 Å", "adatom's_Bader_charge_e": -0.07, "adatom's_Hirshfeld_moment_muB": 0.0, "change_in_the_work_function_eV": 0.13, "atoms_around_the_adatom_A": "Ru 0.00 0.00 0.00; Ru 0.00 0.00 -2.28; Cu -1.99 -1.15 0.00; Cu 0.00 2.29 0.00; Cu 1.99 -1.15 0.00; Cu -2.59 1.50 -0.11; Cu 0.00 -2.99 -0.11; Cu 2.60 1.50 -0.11; Ru -2.69 0.00 -2.24; Ru -1.34 -2.33 -2.24; Ru -1.34 2.33 -2.24; Ru 1.35 -2.33 -2.24; Ru 1.35 2.33 -2.24; Ru 2.70 0.00 -2.24"}, "saddle of the hop": {"energy_over_the_lowest_site_eV": 0.496, "place": "a bridge", "nearest_neighbours_A": "2 Cu at 2.35, 1 Cu at 2.69, 1 Cu at 2.70", "height_over_the_clean_slab's_outermost_atom_A": 1.66, "most_displaced_atom_of_the_slab": "Cu, by 0.29 Å", "adatom's_Bader_charge_e": 0.0, "adatom's_Hirshfeld_moment_muB": 2.48, "cell's_moment_muB": 2.43, "change_in_the_work_function_eV": -0.25, "adatom's_rough_share_of_the_motion_along_the_path": 0.79, "atoms_around_the_adatom_A": "Ru 0.00 0.00 0.00; Cu -0.81 1.43 -1.69; Cu 0.83 -1.41 -1.69; Cu 1.89 1.09 -1.57; Cu -1.90 -1.10 -1.57; Ru -0.68 -0.39 -3.75; Cu 3.39 -1.18 -1.64; Cu 0.67 3.53 -1.65; Cu -0.68 -3.53 -1.65; Cu -3.39 1.18 -1.65"}, "saddle of the exchange": {"energy_over_the_lowest_site_eV": 0.235, "nearest_neighbours_A": "1 Ru at 2.29, 1 Cu at 2.30, 2 Cu at 2.35", "height_over_the_clean_slab's_outermost_atom_A": 0.11, "most_displaced_atom_of_the_slab": "Cu, by 1.33 Å, with its neighbours 2 Cu at 2.27, 1 Ru at 2.30 Å", "adatom's_Bader_charge_e": -0.12, "adatom's_Hirshfeld_moment_muB": 0.0, "change_in_the_work_function_eV": 0.1, "adatom's_rough_share_of_the_motion_along_the_path": 0.22, "atoms_around_the_adatom_A": "Ru 0.00 0.00 0.00; Ru 0.33 0.19 -2.26; Cu -1.89 -1.09 0.73; Cu 2.20 -0.85 0.03; Cu 0.36 2.33 0.03; Cu -2.25 1.68 -0.04; Cu 0.32 -2.79 -0.04; Ru -0.99 -2.11 -2.18; Ru -2.33 0.20 -2.18; Cu 3.00 1.74 -0.09; Ru 1.69 -2.13 -2.19; Ru -1.00 2.53 -2.19; Ru 3.05 0.20 -2.19; Ru 1.69 2.54 -2.20; Cu -3.88 -0.44 -0.12; Cu -2.33 -3.14 -0.12"}, "end of the exchange": {"energy_over_the_lowest_site_eV": -1.152, "nearest_neighbours_A": "1 Cu at 2.44, 3 Ru at 2.56, 2 Cu at 2.68, 2 Cu at 2.69, 2 Cu at 2.76", "height_over_the_clean_slab's_outermost_atom_A": -0.07, "most_displaced_atom_of_the_slab": "Cu, by 2.37 Å, with its neighbours 2 Cu at 2.38, 1 Ru at 2.44 Å", "place": "in the place of the atom that it pushed out", "adatom's_Bader_charge_e": -0.15, "adatom's_Hirshfeld_moment_muB": 0.67, "cell's_moment_muB": 0.51, "change_in_the_work_function_eV": -0.16, "atoms_around_the_adatom_A": "Ru 0.00 0.00 0.00; Cu 0.00 -1.57 1.86; Ru 0.00 -1.58 -2.01; Ru -1.37 0.78 -2.01; Ru 1.37 0.78 -2.01; Cu 1.35 2.32 0.10; Cu -1.35 2.32 0.10; Cu 2.69 -0.01 0.11; Cu -2.69 -0.01 0.11; Cu -1.40 -2.38 0.11; Cu 1.40 -2.38 0.11; Ru 0.00 3.10 -2.01; Ru 2.70 -1.57 -2.01; Ru -2.70 -1.57 -2.01; Ru 0.00 -0.01 -4.07"}, "other site 1": {"energy_over_the_lowest_site_eV": 0.454, "place": "an fcc hollow (above no atom of the second layer)", "nearest_neighbours_A": "3 Cu at 2.40", "height_over_the_clean_slab's_outermost_atom_A": 1.64, "most_displaced_atom_of_the_slab": "Cu, by 0.21 Å", "adatom's_Bader_charge_e": 0.03, "adatom's_Hirshfeld_moment_muB": 2.5, "cell's_moment_muB": 2.23, "change_in_the_work_function_eV": -0.23, "atoms_around_the_adatom_A": "Ru 0.00 0.00 0.00; Cu 1.53 0.88 -1.63; Cu -1.53 0.88 -1.63; Cu 0.00 -1.76 -1.63; Cu 0.00 3.06 -1.60; Cu -2.65 -1.53 -1.60; Cu 2.65 -1.53 -1.60; Ru 0.00 1.55 -3.73; Ru 1.34 -0.78 -3.73; Ru -1.34 -0.78 -3.73"}}, "in_the_other_searches": {"RPBE": {"lowest site": {"nearest_neighbours_A": "1 Ru at 2.31, 3 Cu at 2.32", "size_of_the_adatom's_moment_muB": 0.0}, "saddle of the easiest hop": {"place": "an hcp hollow (above an atom of the second layer)", "nearest_neighbours_A": "1 Cu at 2.34, 2 Cu at 2.35", "size_of_the_adatom's_moment_muB": 1.83}}}, "clean_surface": {"work_function_eV": {"r²SCAN+rVV10": 4.68, "PBEsol": 4.7, "RPBE": 4.39}, "top_layer's_d_band_centre_from_the_Fermi_level_eV": {"r²SCAN+rVV10": {"Cu": -2.45}}}, "free_atom": {"moment_muB": {"r²SCAN+rVV10": 4.0, "PBEsol": 4.0, "RPBE": 4.0}}, "notes_on_the_results": {"doubts": ["On the corrected potential, an endless route that avoids the lowest site has its top above that site by only 0.36 eV in RPBE. So diffusion over long distances may need less than the barrier here, which includes leaving that site.", "The search met a structure in which the atom has gone beneath the surface, or displaced or reacted with its atoms, and which is 1.15 eV lower in r²SCAN+rVV10 and 1.55 eV lower in RPBE. So any barriers are those of a metastable adatom. In r²SCAN+rVV10 that structure is the exchange's end.", "In r²SCAN+rVV10 and RPBE a path between sites that is lower than the hop leads down into a rearranged structure, on the corrected potential. It wasn't counted as a hop, so the atom may well sink or react before it hops, and no rates are given.", "At the lowest site the atom lies at least partly within the top layer, so it is no ordinary adatom, and a hop's barrier includes its climb out."]}, "run_times": ["r²SCAN+rVV10 relaxation of a bulk metal in the DFT code (2 atoms): 12 s on 8 vCPUs (AMD EPYC).", "r²SCAN+rVV10 relaxation of a clean slab (64 atoms): 376 s on 16 vCPUs (AMD EPYC).", "search for sites and paths on the learned potential PET-MAD-S v1.6.0 (65 atoms): 231 s on 8 vCPUs (AMD EPYC).", "r²SCAN+rVV10 single points that steer the search in the DFT code, 5 runs (65 atoms): 68 to 162 s each on 16 vCPUs (AMD EPYC).", "search for sites and paths on the learned potential PET-OMAD-S v1.0.0, corrected to the DFT points so far, 8 runs (65 atoms): 92 to 214 s each on 8 vCPUs (AMD EPYC).", "r²SCAN+rVV10 points that settle a minimum, and its search for lower states, in the DFT code, 3 runs (65 atoms): 373 to 521 s each on 16 vCPUs (AMD EPYC).", "r²SCAN+rVV10 points that settle a saddle, and its search for lower states, in the DFT code, 3 runs (65 atoms): 515 to 708 s each on 16 vCPUs (AMD EPYC).", "r²SCAN+rVV10 single point of a clean slab, with the search for lower states, in the DFT code (64 atoms): 408 s on 16 vCPUs (AMD EPYC).", "r²SCAN+rVV10 states of a free atom in the DFT code (1 atoms): 40 s on 8 vCPUs (AMD EPYC).", "r²SCAN+rVV10 single points for the adatom's vibrations in the DFT code, 2 runs (65 atoms): 238 to 332 s each on 16 vCPUs (AMD EPYC).", "PBEsol relaxation of a bulk metal in the DFT code (2 atoms): 8 s on 8 vCPUs (AMD EPYC).", "PBEsol relaxation of a clean slab, 2 runs (64 atoms): 15 to 190 s each on 16 vCPUs (AMD EPYC).", "PBEsol single point of a clean slab, with the search for lower states, in the DFT code (64 atoms): 226 s on 16 vCPUs (AMD EPYC).", "PBEsol states of a free atom in the DFT code (1 atoms): 14 s on 8 vCPUs (AMD EPYC).", "PBEsol points that settle a minimum, and its search for lower states, in the DFT code (65 atoms): 242 s on 16 vCPUs (AMD EPYC).", "PBEsol points that settle a saddle, and its search for lower states, in the DFT code, 2 runs (65 atoms): 295 to 335 s each on 16 vCPUs (AMD EPYC).", "RPBE relaxation of a bulk metal in the DFT code (2 atoms): 8 s on 8 vCPUs (AMD EPYC).", "RPBE relaxation of a clean slab, 2 runs (64 atoms): 28 to 202 s each on 16 vCPUs (AMD EPYC).", "RPBE single point of a clean slab, with the search for lower states, in the DFT code (64 atoms): 205 s on 16 vCPUs (AMD EPYC).", "RPBE states of a free atom in the DFT code (1 atoms): 16 s on 8 vCPUs (AMD EPYC).", "RPBE points that settle a minimum, and its search for lower states, in the DFT code (65 atoms): 314 s on 16 vCPUs (AMD EPYC).", "RPBE points that settle a saddle, and its search for lower states, in the DFT code, 2 runs (65 atoms): 272 to 349 s each on 16 vCPUs (AMD EPYC).", "r²SCAN+rVV10 single points for the adatom's vibrations in the DFT code (65 atoms): 42 s on one H100.", "PBEsol points that settle a saddle, and its search for lower states, in the DFT code (65 atoms): 45 s on one H100.", "RPBE points that settle a saddle, and its search for lower states, in the DFT code, 4 runs (65 atoms): 29 to 41 s each on one H100.", "search for sites and paths on the learned potential PET-OMat-S v1.0.0, corrected to the DFT points so far, 4 runs (65 atoms): 104 to 299 s each on 8 vCPUs (AMD EPYC, Intel Xeon).", "RPBE single points that steer the search in the DFT code, 3 runs (65 atoms): 11 to 14 s each on one H100.", "RPBE points that settle a minimum, and its search for lower states, in the DFT code (65 atoms): 47 s on one H100."]}